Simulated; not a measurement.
{"formula": "Ti2AuAl", "space_group": "P4/mmm", "property": "electric field gradients and quadrupole couplings", "method": {"name": "r²SCAN", "program": "dft", "known_error": "These runs use the DFT code's usual PAW data, as the ground state did."}, "notes": ["The gradients are for atoms at rest. Vzz is the tensor's principal value of largest size. A coupling is the size of eQVzz/h, for the isotope's tabulated quadrupole moment Q (Stone, IAEA, INDC(NDS)-0833, 2021).", "Spin–orbit coupling is left out, which can move the gradients at and beside Au. In our tests it moved some heavy elements' by next to nothing, and Bi's in Bi₂Se₃ by over half.", "The gradients are those of the magnetic state, whose order, uneven filling of the orbitals or slight distortion can give a site a gradient or an asymmetry that the structure's symmetry forbids. Where it makes a site's atoms differ, the largest is given. An NQR line leaves out the hyperfine field of that order, which would split it.", "The remaining notes are on the crystal's structure and ground state.", "r²SCAN can give a metal moments that are too large, or that the real one lacks, and can choose the wrong order."], "caution": "Some of these results are doubtful; see the notes after them.", "structure": {"cell": {"a": 3.929, "c": 4.231}, "sites": [["Ti", "2e", 0, 0.5, 0.5], ["Au", "1a", 0, 0, 0], ["Al", "1c", 0.5, 0.5, 0]], "relaxed_in": "r²SCAN", "starting_structure": "a calculated one from the Open Quantum Materials Database"}, "values": {"sites": {"Ti": {"Vzz_1e21_V_per_m2": -0.87, "asymmetry": 0.22, "isotope": "49Ti", "quadrupole_coupling_size_MHz": 5.23, "highest_NQR_line_MHz": 1.11}, "Au": {"Vzz_1e21_V_per_m2": -27.4, "asymmetry": 0.0, "Vzz_axis": "along c", "isotope": "197Au", "quadrupole_coupling_size_MHz": 362, "highest_NQR_line_MHz": 181}, "Al": {"Vzz_1e21_V_per_m2": -2.55, "asymmetry": 0.0, "isotope": "27Al", "quadrupole_coupling_size_MHz": 9.04, "highest_NQR_line_MHz": 2.71}}}, "ground_state": {"method": "r²SCAN", "program": "dft", "energy_above_hull_meV_per_atom": 0, "magnetic_order": "ferromagnetic", "kind_of_order_is_decided_in_this_method": false}, "notes_on_the_results": {"notes": ["By Löwdin's projections in the DFT code, Au's d orbitals hold 9.49 electrons, and dxy + dx²−y² − (dxz + dyz)/2 − dz² is +0.02, with z along the axis of Vzz. These counts move charge from anions to cations, so they compare only between sites with like neighbours, and to about 0.03 electron. A positive imbalance makes Vzz more positive, but uneven p orbitals, which aren't counted, often outweigh it.", "The gradient at Au is less sure than the known error says. Those of linear gold(I) were 11 to 38% too small, and those of square-planar gold(III) up to 1.9 mm/s off, most of all where the measured one is near zero.", "At Ti and Al, a coarser mesh of k-points may change the gradient by up to a quarter, or by 0.04 × 10²¹ V/m² where it is small.", "The remaining notes are on the crystal's structure and ground state.", "The magnetic order is undecided, since the lowest states are too close to rank with confidence."]}, "run_times": {"this_property": ["r²SCAN single point with electric field gradients (4 atoms, 14,896 k-points, spin-polarised): 78 s on 16 vCPUs (Intel Xeon).", "r²SCAN single point with electric field gradients on a coarser k-mesh as a check (4 atoms, 5,850 k-points, spin-polarised): 86 s on 4 vCPUs (Intel Xeon).", "r²SCAN single point (4 atoms, 3,456 k-points, spin-polarised): 57 s on 4 vCPUs (AMD EPYC).", "Together these used 30 vCPU-minutes."]}}